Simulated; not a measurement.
{"formula": "BiMnRuO6", "space_group": "P4_2nm", "property": "magnetic ground state among collinear orders", "method": {"name": "r²SCAN+U (U = 1.7 eV on Mn)", "program": "dft", "known_error": "On oxides and halides with a U in our tests, it told rightly whether a magnet has a net moment or is an antiferromagnet in 158 of 184, missed measured ordered moments by 0.3 μB on average, and gave an order to 10 of 11 that really have none. Its competing phases and elements may have used any of our builds. Put on one zero, their energies agreed within 0.13 meV per atom in nine of ten, but about one magnetic run in fifty ended in another state."}, "notes": ["The moments are spins alone, and a site's is that within a sphere whose radius is about 0.4 of its atom's shortest bond. That holds only a third to three quarters of a 4d or 5d ion's spin.", "A label such as O1 counts that element's sites, in the structure's order.", "The values with spin–orbit coupling rest on a further run, with no atom moved and the spins started along c. All the others leave it out.", "The polarisation is averaged over about 0.1 eV.", "Moments that are too large can reverse the polarisation's sign, as they do in iron.", "The magnetic orders were compared without spin–orbit coupling, which is strong on Ru, and can change which is lowest."], "caution": "Some of these results are doubtful; see the notes after them.", "values": {"magnetic_order": "ferrimagnetic", "kind_of_order_is_decided_in_this_method": false, "net_moment_μB_per_formula_unit": 1.96, "magnetisation_T": 0.21, "site_moments_μB": {"Bi": 0.04, "Mn": 3.36, "Ru": -1.1, "O1": -0.09, "O2": -0.07, "O3": -0.03}, "spin_polarisation_at_fermi_level_percent": 38, "with_spin_orbit": {"sizes_of_spin_moments_μB": {"Mn": 3.36, "Ru": 1.09}, "net_spin_moment_μB_per_formula_unit": 1.97}, "without_it_on_the_same_k_points": {"sizes_of_spin_moments_μB": {"Mn": 3.35, "Ru": 1.1}, "net_spin_moment_μB_per_formula_unit": 1.96}, "list_of_orders": [{"order": "parallel spins on Mn with Ru opposed", "energy_meV_per_magnetic_atom": -32}, {"order": "spins opposed in all of the Mn–Ru pairs at 3.14 Å, half at 3.72 Å and all of the Mn–Mn pairs at 4.77 Å", "energy_meV_per_magnetic_atom": -30}, {"order": "spins opposed in all of the Mn–Ru pairs at 3.14 Å, half at 3.72 Å and half of the Mn–Mn pairs at 4.77 Å", "energy_meV_per_magnetic_atom": -26}, {"order": "parallel spins", "energy_meV_per_magnetic_atom": 0}]}, "structure": {"cell": {"a": 4.768, "c": 9.416}, "sites": [["Bi", "2a", 0, 0, 0], ["Mn", "2a", 0, 0, 0.3329], ["Ru", "2a", 0, 0, 0.6665], ["O", "4c", 0.1761, 0.1761, 0.4946], ["O", "4c", 0.1911, 0.1911, 0.813], ["O", "4c", 0.2041, 0.2041, 0.1764]], "relaxed_in": "r²SCAN+U (U = 1.7 eV on Mn)", "starting_structure": "a calculated one from the Alexandria database"}, "ground_state": {"method": "r²SCAN+U", "program": "dft", "energy_above_hull_meV_per_atom": 116}, "notes_on_the_results": {"notes": ["By their coarse meshes of k-points, the list's energies can be several meV off.", "The crystal lies 116 meV per atom above another structure of this formula, one from our own calculations in space group P312.", "The magnetic order is undecided, since the lowest states are too close to rank with confidence. One of them has opposed spins and no net moment, and the values are for another. Spins are opposed in all of the Mn–Ru pairs at 3.14 Å and in all at 3.72 Å.", "This is the lowest state found from 15 collinear starts. The list's distances and energies, per Mn or Ru atom, are from rougher runs with fewer k-points, on the structure relaxed from parallel spins. With the two compared states relaxed and with the full k-points, the best other state whose large spins aren't parallel lies 2.1 meV per Mn or Ru atom higher. The gap depends on the order: in r²SCAN+U and on the same k-points, another state, with opposed spins and no net moment, has a gap of 0.22 eV. The list leaves out further states, from −23 up.", "The electrons with a U may settle in several states, and this is the lowest that a search found in this cell.", "It isn't a half-metal: the majority spin has a gap of 0.06 eV, but the Fermi level lies 0.07 eV below it.", "The crystal comes out as a metal with its U, which suits insulators: a U favours moments, and an order of charges or orbitals that would open a gap can be missed."]}}